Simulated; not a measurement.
{"formula": "Ba4Sb2O", "space_group": "P2_1/m", "property": "relaxed structure and formation energy", "method": {"name": "r²SCAN+rVV10", "program": "dft"}, "notes": ["A learned potential took the relaxation's first steps, and DFT finished it. No distortion of lower symmetry was looked for, except any that an order of spins or orbitals brings, so the crystal may be unstable against one.", "The values with spin–orbit coupling rest on a further run, with no atom moved. All the others leave it out.", "The hull is built from a list of measured and predicted phases of these elements, in the same method. Most of those were relaxed by a learned potential and then loosely by DFT, which in a few left the potential's cell as it was.", "A label such as Ba1 counts that element's sites, in the structure's order.", "The formation energy is relative to bcc Ba, rhombohedral Sb and O₂ molecules.", "Without spin–orbit coupling, a narrow gap in r²SCAN+rVV10 of a compound of Sb, Te, Hg or Tl can be too wide as well as too narrow.", "With spin–orbit coupling a gap in r²SCAN+rVV10 is usually too narrow, so it needn't be nearer the real one than the gap without."], "structure": {"cell": {"a": 7.247, "b": 7.553, "c": 10.322, "beta": 111.2}, "sites": [["Ba", "2e", 0.0828, 0.25, 0.3531], ["Ba", "2e", 0.1272, 0.25, 0.9477], ["Ba", "4f", 0.4819, 0.5012, 0.7318], ["Sb", "2e", 0.7026, 0.25, 0.0406], ["Sb", "2e", 0.8019, 0.25, 0.5843], ["O", "2e", 0.2955, 0.25, 0.211]], "relaxed_in": "r²SCAN+rVV10", "before_relaxation": {"source": "a calculated one from the Alexandria database", "space_group": "P2_1/m", "cell": {"a": 7.549, "b": 7.702, "c": 10.254, "beta": 110.11}, "sites": [["Ba", "2e", 0.0704, 0.25, 0.3533], ["Ba", "2e", 0.1122, 0.25, 0.9409], ["Ba", "4f", 0.498, 0.5053, 0.7363], ["Sb", "2e", 0.7036, 0.25, 0.0423], ["Sb", "2e", 0.7873, 0.25, 0.5782], ["O", "2e", 0.279, 0.25, 0.2047]]}}, "values": {"formation_energy_eV_per_atom": -1.751, "energy_above_hull_meV_per_atom": 63, "cohesive_energy_eV_per_atom": 4.23, "band_gap_eV": 1.16, "gap_is_direct": false, "least_direct_gap_eV": 1.28, "density_g_per_cm3": 5.1, "volume_Å3_per_atom": 37.63, "magnetic_order": "none", "formation_energy_with_spin_orbit_eV_per_atom": -1.753, "band_gap_with_spin_orbit_eV": 1.04, "least_direct_gap_with_spin_orbit_eV": 1.15, "dimensions_of_bonding": 3, "is_polar": false, "nearest_neighbours_Å": {"Ba–O": 2.41, "Ba–Sb": 3.4}, "neighbours": {"Ba1": "1 O at 2.48 Å and 4 Sb (1 at 3.40, 1 at 3.65 and 2 at 3.87 Å)", "Ba2": "1 O at 2.54 Å, 5 Sb at 3.54 to 3.96 Å and 2 Ba at 3.96 Å", "Ba3": "1 O at 2.41 Å and 4 Sb at 3.55 to 3.72 Å", "Sb1": "9 Ba at 3.40 to 3.96 Å", "Sb2": "8 Ba at 3.64 to 3.87 Å", "O": "4 Ba (2 at 2.41, 1 at 2.48 and 1 at 2.54 Å) [OBa₄ tetrahedron, angles 103 to 118°]"}, "shortest_distances_of_other_pairs_Å": {"Ba–Ba": 3.76}, "lowest_mixture_of_other_formulas": [{"formula": "Ba5Sb2O2", "space_group": "P4/mmm", "share_of_atoms": 0.643, "formation_energy_eV_per_atom": -1.997, "structure_is_from": "Alexandria"}, {"formula": "Ba3Sb2", "space_group": "Pnma", "share_of_atoms": 0.357, "formation_energy_eV_per_atom": -1.299, "structure_is_from": "our own calculations"}], "energy_above_that_mixture_meV_per_atom": -3}, "measured": ["Measured on Ba4Sb2O (I4/mmm): volume 33.55 Å³/atom (diffraction)."], "notes_on_the_results": {"notes": ["The crystal lies 63 meV per atom above another structure of this formula, one built by analogy with a form of Ba₄Bi₂O, in space group I4mm. That structure has a formation energy of −1.814 eV per atom and 36.0 Å³ per atom, and is listed with 7 atoms in its primitive cell. On its own mesh of k-points, that structure's gap is 1.0 eV in r²SCAN+rVV10.", "Another structure of this formula, one from the Materials Project in space group I4/mmm, lies 59 meV per atom below the crystal.", "No moments survive from a start with parallel spins.", "The band gap is indirect, from Γ to the zone-boundary point k = (0.5, 0, 0). The least direct gap lies at Γ. Here k is in the reciprocal axes of the conventional cell."], "on_the_method": {"known_error": "On compounds with a large volume per atom in our tests, it missed measured formation enthalpies by 0.06 eV per atom and volumes by 1.7% on average. Its competing phases and elements may have used any of our builds. Put on one zero, their energies agreed within 0.13 meV per atom in nine of ten, but about one magnetic run in fifty ended in another state."}}, "run_times": {"relaxation_and_ground_state": ["The learned potential PET-MAD, first guess at the structure, which DFT may not use (14 atoms): 16 s on 4 vCPUs (AMD EPYC).", "r²SCAN+rVV10 single point (14 atoms, 3×3×3 k-mesh, spin-polarised): 10 s on 16 vCPUs (AMD EPYC).", "r²SCAN+rVV10 single point (14 atoms, 12 k-points): 11 s on 4 vCPUs (AMD EPYC).", "r²SCAN+rVV10 relaxation, 2 runs (14 atoms): 13 s (72 k-points, 2 steps) and 21 s (3×3×3 k-mesh, 7 steps) on 16 vCPUs (AMD EPYC).", "r²SCAN+rVV10 single point with band energies (14 atoms, 24 k-points, bands at 55 k-points): 15 s on 16 vCPUs (AMD EPYC).", "r²SCAN+rVV10 single point with band energies (14 atoms, 24 k-points, bands at 10 k-points): 21 s on 4 vCPUs (AMD EPYC).", "r²SCAN+rVV10+SOC single point with band energies, 2 runs (14 atoms, 12 k-points): 17 s (bands at 11 k-points) and 21 s (with a search for the band edges over many further k-points) on 16 vCPUs (AMD EPYC).", "Together these used 29 vCPU-minutes."]}}